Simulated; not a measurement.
{"formula": "Mg2Zr5O12", "space_group": "P-1", "property": "dielectric response", "method": {"name": "r²SCAN perturbation theory, at 0 K", "program": "dft", "known_error": "In our tests against measurements, in r²SCAN, electronic permittivities under 5, in transition metals' compounds, were typically 10% off (4 crystals), and static ones from 20 to 40 were 16% off (20, mostly measured at room temperature)."}, "notes": ["The indices and the reflectance, at normal incidence, hold well below the gap and above the vibrations, and the polarisability is by Clausius and Mossotti's relation. A single permittivity is a mean over directions, and the single index and the reflectance follow from the mean electronic permittivity. The principal indices are listed lowest first, and the birefringence is their spread.", "Tensors have x along a and y in the plane of a and b, and a Born tensor is that of the atom at its site's listed position, with a row for each direction of the field. An element's sites are numbered in the structure's order.", "The listed frequencies are harmonic, at Γ and transverse, with each degenerate set given once. Stability away from Γ wasn't calculated.", "The remaining notes are on the crystal's structure and ground state.", "The gap in r²SCAN is typically 20 to 30% too narrow, by our tests."], "structure": {"cell": {"a": 6.071, "b": 6.171, "c": 12.417, "alpha": 99.52, "beta": 99.45, "gamma": 98.89}, "sites": [["Mg", "2i", 0.0965, 0.1372, 0.4097], ["Mg", "2i", 0.3614, 0.6789, 0.9538], ["Zr", "2i", 0.1135, 0.1457, 0.9116], ["Zr", "2i", 0.1784, 0.3908, 0.6808], ["Zr", "2i", 0.2011, 0.3858, 0.1798], ["Zr", "2i", 0.3646, 0.6998, 0.4491], ["Zr", "2i", 0.4868, 0.9929, 0.7523], ["O", "2i", 0.0529, 0.413, 0.8356], ["O", "2i", 0.0727, 0.8129, 0.4594], ["O", "2i", 0.0786, 0.8197, 0.9565], ["O", "2i", 0.0868, 0.4187, 0.3397], ["O", "2i", 0.1635, 0.064, 0.7106], ["O", "2i", 0.189, 0.0531, 0.1909], ["O", "2i", 0.3136, 0.421, 0.039], ["O", "2i", 0.3278, 0.4511, 0.5473], ["O", "2i", 0.4101, 0.674, 0.7813], ["O", "2i", 0.4265, 0.6816, 0.2847], ["O", "2i", 0.4347, 0.0829, 0.4101], ["O", "2i", 0.441, 0.1098, 0.9092]], "relaxed_in": "r²SCAN", "starting_structure": "a calculated one from the Materials Project"}, "values": {"static_permittivity": 24.2, "electronic_permittivity": 4.37, "ionic_permittivity": 19.9, "refractive_index": 2.09, "principal_refractive_indices": [2.055, 2.097, 2.116], "birefringence": 0.062, "reflectance_below_the_gap": 0.124, "electronic_polarisability_Å3_per_formula_unit": 28.1, "static_permittivity_tensor": [[24.8, 1.5, 0.7], [1.5, 24.5, 0], [0.7, 0, 23.4]], "electronic_permittivity_tensor": [[4.37, -0.08, -0.09], [-0.08, 4.33, -0.04], [-0.09, -0.04, 4.39]], "born_charges_e": [{"site": "Mg1", "mean": 2.25, "tensor": [[2.18, -0.05, -0.02], [0.06, 2.4, 0.12], [-0.03, 0.09, 2.16]]}, {"site": "Mg2", "mean": 2.28, "tensor": [[2.37, 0.04, 0.16], [0.11, 2.17, -0.13], [0.05, -0.04, 2.29]]}, {"site": "Zr1", "mean": 5.04, "tensor": [[4.82, 0.48, 0.05], [0.45, 5.21, -0.42], [-0.39, -0.06, 5.08]]}, {"site": "Zr2", "mean": 5.11, "tensor": [[5.51, 0.18, -0.04], [0.53, 4.75, -0.09], [-0.47, -0.16, 5.08]]}, {"site": "Zr3", "mean": 5.05, "tensor": [[4.73, -0.54, -0.24], [-0.55, 4.92, 0.88], [-0.18, 0.34, 5.49]]}, {"site": "Zr4", "mean": 5.07, "tensor": [[5.17, -0.21, 0.06], [-0.13, 4.82, -0.12], [0.58, -0.03, 5.22]]}, {"site": "Zr5", "mean": 5.47, "tensor": [[5.53, -0.5, -0.67], [-1.15, 5.66, -0.6], [-0.29, -0.42, 5.22]]}, {"site": "O1", "mean": -2.66, "tensor": [[-2.44, 0.88, 0.3], [0.84, -3.01, 0.8], [0.19, 0.66, -2.54]]}, {"site": "O2", "mean": -2.42, "tensor": [[-3.33, 0.26, -0.34], [0.11, -1.88, -0.4], [-0.3, -0.32, -2.04]]}, {"site": "O3", "mean": -2.38, "tensor": [[-2.07, -0.21, 0.19], [-0.28, -2.55, -0.1], [0.38, 0.08, -2.51]]}, {"site": "O4", "mean": -2.45, "tensor": [[-2.7, 0.36, 0.1], [0.31, -2.06, -0.11], [0, -0.22, -2.6]]}, {"site": "O5", "mean": -2.43, "tensor": [[-2.61, 0.59, -0.15], [0.55, -2.79, 0.35], [-0.23, 0.38, -1.9]]}, {"site": "O6", "mean": -2.64, "tensor": [[-3.08, 0.13, -0.96], [0.09, -2.94, -0.08], [-1.03, -0.01, -1.89]]}, {"site": "O7", "mean": -2.4, "tensor": [[-1.9, -0.39, 0.25], [-0.37, -1.9, -0.03], [0.43, -0.12, -3.41]]}, {"site": "O8", "mean": -2.71, "tensor": [[-2.8, -0.05, 0.66], [-0.03, -2.53, 1.03], [0.71, 1.06, -2.79]]}, {"site": "O9", "mean": -2.55, "tensor": [[-2.29, -0.4, -0.33], [-0.42, -3.46, -0.26], [-0.38, -0.35, -1.88]]}, {"site": "O10", "mean": -2.61, "tensor": [[-2.14, -0.56, 0.17], [-0.22, -2.99, -0.05], [0.09, -0.11, -2.71]]}, {"site": "O11", "mean": -2.58, "tensor": [[-1.82, -0.24, 0.15], [-0.16, -2.4, -0.59], [0.03, -0.43, -3.51]]}, {"site": "O12", "mean": -2.45, "tensor": [[-3.14, 0.25, 0.68], [0.26, -1.45, -0.2], [0.84, -0.36, -2.75]]}], "infrared_active_frequencies_cm-1": [94, 111, 130, 134, 142, 151, 163, 171, 174, 191, 207, 213, 215, 239, 247, 249, 268, 274, 282, 294, 310, 316, 322, 326, 334, 347, 366, 368, 372, 380, 394, 397, 407, 419, 422, 426, 447, 461, 480, 496, 501, 522, 526, 533, 545, 558, 575, 590, 600, 640, 666, 675, 714, 754], "permittivity_that_each_adds": [0.95, 0.8, 1.53, 1.38, 1.37, 0.95, 0.19, 0.12, 0.47, 0.38, 0.04, 0.38, 0.46, 0.54, 0.86, 0.61, 0.56, 0.4, 0.16, 0.48, 0.7, 0.11, 0.31, 0.19, 0.3, 0.05, 0.56, 0.34, 0.62, 0.76, 0.38, 0.33, 0.24, 0.96, 0.13, 0.25, 0.13, 0.14, 0.07, 0.13, 0.04, 0.11, 0.06, 0.04, 0.01, 0.05, 0.02, 0.04, 0.03, 0.04, 0.04, 0.02, 0.0, 0.0], "other_optical_frequencies_cm-1": [80, 91, 116, 127, 139, 152, 155, 167, 174, 182, 192, 201, 210, 214, 223, 236, 249, 254, 268, 270, 280, 288, 309, 316, 322, 332, 335, 343, 351, 358, 372, 384, 390, 404, 417, 421, 426, 439, 445, 453, 487, 500, 508, 515, 520, 542, 552, 557, 570, 580, 585, 635, 649, 664, 718, 721, 756], "highest_polar_longitudinal_frequency_cm-1": 761}, "ground_state": {"method": "r²SCAN", "program": "dft", "energy_above_hull_meV_per_atom": 44, "magnetic_order": "none"}, "notes_on_the_results": {"notes": ["Of the 19.9 that the ions add to the mean permittivity, 1.53 comes from the vibration at 130 cm⁻¹ (kinetic energy 54% Zr and 38% O). The lowest vibration that adds 0.1 or more is at 94 cm⁻¹ (51% Zr, 38% O and 11% Mg), and adds 0.95. The polar vibrations' mean frequency, weighted by what each adds and taken over inverse squares, is 180 cm⁻¹.", "The lowest optical vibration's kinetic energy is 69% Zr and 27% O, and the highest one's 96% O.", "The structure's symmetry forbids piezoelectricity."]}, "run_times": {"this_property": ["r²SCAN DFPT Γ-point phonons, permittivity and Born charges with their ground state (38 atoms, 24 k-points, further k-points of its own for the field's response): 2.6 min on 16 vCPUs (AMD EPYC)."]}}